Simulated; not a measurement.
{"formula": "Pt3In2", "space_group": "P6_3/mmc", "property": "shifts of the vibrations at Γ with pressure", "method": {"name": "harmonic modes at Γ, from force constants by perturbation theory in r²SCAN, in cells with 2% less and more volume, with the shape and atoms relaxed", "program": "The DFT code, with our own scripts for the modes and their slopes", "known_error": "In our only test on a metal, Sb, the slope was nearly twice the measured one, while in 14 insulators without moments, half of 62 measured slopes, all under 10 cm⁻¹ per GPa, were met within 0.4."}, "notes": ["A Grüneisen parameter is −d ln ν/d ln V, and a slope is that times the frequency over the bulk modulus, both at zero pressure and 0 K.", "Under 50 cm⁻¹ neither a Grüneisen parameter nor a slope counts as a value, since a small error in the forces can change them much.", "In our tests, two codes' Grüneisen parameters differed by up to 0.15 for lines above 170 cm⁻¹, and mostly by up to 0.4 for those from 90 to 150, and none under 90 was compared. For a line near 90 cm⁻¹ that pressure softens fast, they were −5.9 and −4.4.", "In our tests on 20 non-magnetic metals in r²SCAN, 1.5 times the k-points along each axis changed the highest line's Grüneisen parameter by 3% or less in 18, and by 10 and 14% in the other two.", "The k-points can move a metal's low modes far: in our tests a denser mesh raised one by half in one metal, and made a large imaginary one real in another.", "The values leave out spin–orbit coupling."], "caution": "Some of these results are doubtful; see the notes after them.", "values": {"highest_mode_slope_cm-1_per_GPa": 3.0, "highest_mode_gruneisen_parameter": 1.95, "least_gruneisen_parameter_of_modes_from_50_cm-1": 0.5, "modes": [{"frequency_cm-1": 35, "symmetry": "E2u", "allowed_in": "neither Raman nor infrared", "gruneisen_parameter": null, "slope_cm-1_per_GPa": null, "kinetic_energy_and_motion": "Pt 81%, In 19%"}, {"frequency_cm-1": 42, "symmetry": "E2g", "allowed_in": "Raman", "gruneisen_parameter": null, "slope_cm-1_per_GPa": null, "kinetic_energy_and_motion": "Pt 71%, In 29%"}, {"frequency_cm-1": 54, "symmetry": "E1g", "allowed_in": "Raman", "gruneisen_parameter": 2.1, "slope_cm-1_per_GPa": 0.8, "kinetic_energy_and_motion": "Pt 80%, In 20%"}, {"frequency_cm-1": 59, "symmetry": "A2g", "allowed_in": "neither Raman nor infrared", "gruneisen_parameter": 1.6, "slope_cm-1_per_GPa": 0.7, "kinetic_energy_and_motion": "Pt 100%"}, {"frequency_cm-1": 60, "symmetry": "B2g", "allowed_in": "neither Raman nor infrared", "gruneisen_parameter": 1.6, "slope_cm-1_per_GPa": 0.7, "kinetic_energy_and_motion": "Pt 100%"}, {"frequency_cm-1": 65, "symmetry": "B1g", "allowed_in": "neither Raman nor infrared", "gruneisen_parameter": 2.9, "slope_cm-1_per_GPa": 1.3, "kinetic_energy_and_motion": "Pt 57%, In 43%"}, {"frequency_cm-1": 69, "symmetry": "A1u", "allowed_in": "neither Raman nor infrared", "gruneisen_parameter": 3.6, "slope_cm-1_per_GPa": 1.8, "kinetic_energy_and_motion": "Pt 100%"}, {"frequency_cm-1": 69, "symmetry": "B1u", "allowed_in": "neither Raman nor infrared", "gruneisen_parameter": 3.6, "slope_cm-1_per_GPa": 1.8, "kinetic_energy_and_motion": "Pt 100%"}, {"frequency_cm-1": 77, "symmetry": "E2g", "allowed_in": "Raman", "gruneisen_parameter": 1.5, "slope_cm-1_per_GPa": 0.8, "kinetic_energy_and_motion": "In 52%, Pt 48%"}, {"frequency_cm-1": 83, "symmetry": "B2u", "allowed_in": "neither Raman nor infrared", "gruneisen_parameter": 1.5, "slope_cm-1_per_GPa": 0.9, "kinetic_energy_and_motion": "Pt 54%, In 46%"}, {"frequency_cm-1": 85, "symmetry": "E1u", "allowed_in": "infrared", "gruneisen_parameter": 2.3, "slope_cm-1_per_GPa": 1.4, "kinetic_energy_and_motion": "Pt 64%, In 36%"}, {"frequency_cm-1": 88, "symmetry": "A1g", "allowed_in": "Raman", "gruneisen_parameter": 1.2, "slope_cm-1_per_GPa": 0.8, "kinetic_energy_and_motion": "In 67%, Pt 33%"}, {"frequency_cm-1": 88, "symmetry": "E2g", "allowed_in": "Raman", "gruneisen_parameter": 0.5, "slope_cm-1_per_GPa": 0.3, "kinetic_energy_and_motion": "Pt 59%, In 41%"}, {"frequency_cm-1": 90, "symmetry": "E1g", "allowed_in": "Raman", "gruneisen_parameter": 1.8, "slope_cm-1_per_GPa": 1.2, "kinetic_energy_and_motion": "Pt 96%"}, {"frequency_cm-1": 90, "symmetry": "E1u", "allowed_in": "infrared", "gruneisen_parameter": 1.3, "slope_cm-1_per_GPa": 0.8, "kinetic_energy_and_motion": "In 71%, Pt 29%"}, {"frequency_cm-1": 98, "symmetry": "E2u", "allowed_in": "neither Raman nor infrared", "gruneisen_parameter": 3.3, "slope_cm-1_per_GPa": 2.3, "kinetic_energy_and_motion": "Pt 97%"}, {"frequency_cm-1": 102, "symmetry": "E1g", "allowed_in": "Raman", "gruneisen_parameter": 2.1, "slope_cm-1_per_GPa": 1.5, "kinetic_energy_and_motion": "Pt 72%, In 28%"}, {"frequency_cm-1": 103, "symmetry": "A2u", "allowed_in": "infrared", "gruneisen_parameter": 0.6, "slope_cm-1_per_GPa": 0.4, "kinetic_energy_and_motion": "In 77%, Pt 23%"}, {"frequency_cm-1": 112, "symmetry": "B1g", "allowed_in": "neither Raman nor infrared", "gruneisen_parameter": 1.8, "slope_cm-1_per_GPa": 1.4, "kinetic_energy_and_motion": "In 68%, Pt 32%"}, {"frequency_cm-1": 113, "symmetry": "E2u", "allowed_in": "neither Raman nor infrared", "gruneisen_parameter": 1.8, "slope_cm-1_per_GPa": 1.4, "kinetic_energy_and_motion": "Pt 70%, In 30%"}, {"frequency_cm-1": 114, "symmetry": "B2u", "allowed_in": "neither Raman nor infrared", "gruneisen_parameter": 0.8, "slope_cm-1_per_GPa": 0.7, "kinetic_energy_and_motion": "Pt 50%, In 50%"}, {"frequency_cm-1": 114, "symmetry": "E2g", "allowed_in": "Raman", "gruneisen_parameter": 2.1, "slope_cm-1_per_GPa": 1.7, "kinetic_energy_and_motion": "In 53%, Pt 47%"}, {"frequency_cm-1": 121, "symmetry": "E1u", "allowed_in": "infrared", "gruneisen_parameter": 1.9, "slope_cm-1_per_GPa": 1.6, "kinetic_energy_and_motion": "Pt 57%, In 43%"}, {"frequency_cm-1": 129, "symmetry": "A1g", "allowed_in": "Raman", "gruneisen_parameter": 2.5, "slope_cm-1_per_GPa": 2.3, "kinetic_energy_and_motion": "Pt 70%, In 30%"}, {"frequency_cm-1": 140, "symmetry": "A2u", "allowed_in": "infrared", "gruneisen_parameter": 1.8, "slope_cm-1_per_GPa": 1.8, "kinetic_energy_and_motion": "In 53%, Pt 47%"}, {"frequency_cm-1": 144, "symmetry": "B1g", "allowed_in": "neither Raman nor infrared", "gruneisen_parameter": 2.0, "slope_cm-1_per_GPa": 2.1, "kinetic_energy_and_motion": "In 53%, Pt 47%"}, {"frequency_cm-1": 145, "symmetry": "E2g", "allowed_in": "Raman", "gruneisen_parameter": 1.9, "slope_cm-1_per_GPa": 1.9, "kinetic_energy_and_motion": "In 77%, Pt 23%"}, {"frequency_cm-1": 148, "symmetry": "E1u", "allowed_in": "infrared", "gruneisen_parameter": 2.0, "slope_cm-1_per_GPa": 2.1, "kinetic_energy_and_motion": "In 74%, Pt 26%"}, {"frequency_cm-1": 172, "symmetry": "E2u", "allowed_in": "neither Raman nor infrared", "gruneisen_parameter": 2.42, "slope_cm-1_per_GPa": 3.0, "kinetic_energy_and_motion": "Pt 53%, In 47%"}, {"frequency_cm-1": 173, "symmetry": "E1u", "allowed_in": "infrared", "gruneisen_parameter": 2.44, "slope_cm-1_per_GPa": 3.0, "kinetic_energy_and_motion": "Pt 53%, In 47%"}, {"frequency_cm-1": 178, "symmetry": "B2u", "allowed_in": "neither Raman nor infrared", "gruneisen_parameter": 1.95, "slope_cm-1_per_GPa": 2.5, "kinetic_energy_and_motion": "Pt 96%"}, {"frequency_cm-1": 180, "symmetry": "E1g", "allowed_in": "Raman", "gruneisen_parameter": 2.19, "slope_cm-1_per_GPa": 2.8, "kinetic_energy_and_motion": "Pt 52%, In 48%"}, {"frequency_cm-1": 181, "symmetry": "E2g", "allowed_in": "Raman", "gruneisen_parameter": 2.2, "slope_cm-1_per_GPa": 2.8, "kinetic_energy_and_motion": "Pt 52%, In 48%"}, {"frequency_cm-1": 184, "symmetry": "A1g", "allowed_in": "Raman", "gruneisen_parameter": 2.13, "slope_cm-1_per_GPa": 2.8, "kinetic_energy_and_motion": "Pt 98%"}, {"frequency_cm-1": 212, "symmetry": "A2u", "allowed_in": "infrared", "gruneisen_parameter": 1.9, "slope_cm-1_per_GPa": 2.9, "kinetic_energy_and_motion": "In 85%"}, {"frequency_cm-1": 215, "symmetry": "A2u", "allowed_in": "infrared", "gruneisen_parameter": 2.04, "slope_cm-1_per_GPa": 3.1, "kinetic_energy_and_motion": "In 56%, Pt 44%"}, {"frequency_cm-1": 217, "symmetry": "B1g", "allowed_in": "neither Raman nor infrared", "gruneisen_parameter": 2.01, "slope_cm-1_per_GPa": 3.1, "kinetic_energy_and_motion": "In 52%, Pt 48%"}, {"frequency_cm-1": 219, "symmetry": "B1g", "allowed_in": "neither Raman nor infrared", "gruneisen_parameter": 1.95, "slope_cm-1_per_GPa": 3.0, "kinetic_energy_and_motion": "In 83%, Pt 17%"}], "bulk_modulus_GPa": 141, "percent_change_of_axes_for_1_percent_of_volume": {"a": 0.26, "c": 0.49}}, "structure": {"cell": {"a": 5.612, "c": 13.825}, "sites": [["Pt", "12k", 0.1657, 0.3314, 0.0905], ["In", "2b", 0, 0, 0.25], ["In", "2c", "1/3", "2/3", 0.25], ["In", "4f", "1/3", "2/3", 0.5823]], "relaxed_in": "r²SCAN", "starting_structure": "a calculated one from the Materials Project"}, "ground_state": {"method": "r²SCAN", "program": "dft", "energy_above_hull_meV_per_atom": 0, "magnetic_order": "none"}, "notes_on_the_results": {"notes": ["If it's really a metal, free electrons largely hide the infrared lines.", "A separate calculation of its harmonic spectrum, by frozen waves, found no imaginary mode at its own wavevectors."]}, "run_times": {"this_property": ["r²SCAN relaxation in a fixed cell, 5 runs (20 atoms, 324 k-points): from 26 s (2 steps) to 74 s (4 steps) on 16 vCPUs (Intel Xeon), summing to 3.8 min.", "r²SCAN DFPT Γ-point phonons with their ground state, 3 runs (20 atoms, 324 k-points): 84 min to 1.8 h each on 16 vCPUs (Intel Xeon), summing to 4.8 h.", "Together these used 77 vCPU-hours."]}}